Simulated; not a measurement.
{"formula": "CdZn3Se4", "space_group": "Amm2", "property": "electric field gradients and quadrupole couplings", "method": {"name": "r²SCAN+rVV10", "program": "dft", "known_error": "In our tests on 74 crystals, 83 quadrupole couplings of various elements lay typically 10% from the measured ones, and within 25% four times in five, though small ones can be far off."}, "notes": ["The gradients are for atoms at rest. Vzz is the tensor's principal value of largest size. A coupling is the size of eQVzz/h, for the isotope's tabulated quadrupole moment Q (Stone, IAEA, INDC(NDS)-0833, 2021). A site's number counts its element's sites in the structure's order.", "The remaining notes are on the crystal's structure and ground state.", "The gap in r²SCAN+rVV10 is typically 20 to 30% too narrow, by our tests."], "caution": "The crystal's structure or ground state is in some doubt; see the notes after the results.", "values": {"sites": {"Cd": {"Vzz_1e21_V_per_m2": -1.57, "asymmetry": 0.63}, "Zn1": {"Vzz_1e21_V_per_m2": -0.76, "asymmetry": 0.29, "Vzz_axis": "along c", "isotope": "67Zn", "quadrupole_coupling_size_MHz": 2.25, "highest_NQR_line_MHz": 0.663}, "Zn2": {"Vzz_1e21_V_per_m2": 0.75, "asymmetry": 0.21, "Vzz_axis": "at 72° to its shortest bond (to Se)", "isotope": "67Zn", "quadrupole_coupling_size_MHz": 2.23, "highest_NQR_line_MHz": 0.662}, "Se1": {"Vzz_1e21_V_per_m2": 0.22, "asymmetry": 0.37}, "Se2": {"Vzz_1e21_V_per_m2": -4.24, "asymmetry": 0.71}, "Se3": {"Vzz_1e21_V_per_m2": -3.37, "asymmetry": 0.26}}}, "structure": {"cell": {"a": 4.057, "b": 8.147, "c": 11.548}, "sites": [["Cd", "2a", 0, 0, 0], ["Zn", "2a", 0, 0, 0.4969], ["Zn", "4e", 0.5, 0.2486, 0.2477], ["Se", "2b", 0.5, 0, 0.3722], ["Se", "2b", 0.5, 0, 0.8606], ["Se", "4d", 0, 0.2381, 0.6284]], "relaxed_in": "r²SCAN+rVV10", "starting_structure": "a calculated one from the Materials Project"}, "ground_state": {"method": "r²SCAN+rVV10", "program": "dft", "energy_above_hull_meV_per_atom": 19, "magnetic_order": "none"}, "notes_on_the_results": {"notes": ["The remaining notes are on the crystal's structure and ground state.", "Another structure of this formula, one from the Materials Project in space group P-43m, lies 6 meV per atom below the crystal."]}, "run_times": {"this_property": ["r²SCAN+rVV10 single point with electric field gradients (8 atoms, 224 k-points): 22 s on 4 vCPUs (AMD EPYC)."]}}